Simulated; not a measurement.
{"fragment": "C", "formula": "C", "face": "Ru(10-11)", "about": "Part of a network of reactions for the thermal atomic layer deposition of Ru on itself. The slab was cut from the crystal at rev-vdW-DF2's lattice (a = 2.711, c = 4.276 Å), and is 6.5 Å thick, with its lowest 50% of atoms held. In rev-vdW-DF2 its surface energy is 10% above that of the lowest face that was tried, (0001). In rev-vdW-DF2's tests of this slab with Cl, CO and an adatom, a finer k-mesh than the energies' moved an energy of adsorption by up to 0.02 eV (1.0%), a wider cell (where the site was the same) by 0.008 eV (0.4%), and more held layers by 0.09 eV (4.8%), where the percentages are of those energies' mean size.", "method": "Plane-wave PAW DFT. rev-vdW-DF2 made the structures and vibrations, from starts that learned potentials proposed, and r²SCAN+rVV10, optB88-vdW and RPBE are single points on those structures. optB88-vdW is close kin to rev-vdW-DF2, so their agreement shows little, and RPBE has no dispersion, so it binds large fragments too weakly. A star marks what is adsorbed. Each fragment is alone in its cell on a clean face, where a film that grows is crowded and rough. Energies are electronic, with no zero-point energy unless they say so. The slab is Ru56, with its lowest 28 atoms held, in a cell of 0.93 nm² by 20 Å, with a dipole correction. Its k-mesh is 2×2 shifted for structures and 3×3 for energies, which are extrapolated from a Gaussian smearing of 0.2 eV. Each energy had a search for lower electronic states. rev-vdW-DF2's also tested for a magnet, and the other methods have spin only where it found one. Free molecules and solids were relaxed in rev-vdW-DF2 too, in cells and meshes of their own, and each method has one cutoff for them and the slab. Atoms count as bonded within 1.22 times the sum of their covalent radii plus 0.1 Å, and hollows of different stacking aren't told apart. Wavenumbers are with the slab held still, so by the reduced mass the stretch of a bond to one of its atoms is too low, by up to about half where that atom is much the lighter.", "search": "The learned potential PET-MAD relaxed 32 starts, which were made by docking it at random sites. Another learned potential relaxed 48 more starts. DFT relaxed 2 of the proposed structures.", "known_errors": ["Against 9 binding energies of H, O and small molecules on Ru, Rh and Ir, derived from measurements, the mean absolute error was 0.33 eV (29% of the mean size) in rev-vdW-DF2, 0.49 (43%) in r²SCAN+rVV10, 0.33 (29%) in optB88-vdW and 0.29 (25%) in RPBE. In rev-vdW-DF2, all of them were too strong. RPBE's error is mostly that of NH₃ and two alkanes, which it binds too weakly or not at all. In rev-vdW-DF2, 7 differences between them of over 0.2 eV (0.61 on average) were 25% off, and 100% had the right sign. So rev-vdW-DF2 missed our pass mark (0.2 eV and 25%, with differences under 50% off and 85% right in sign). Trends between faces are barely tested. No measured case had a halogen, a precursor or a large ligand, or was on Mo or a compound.", "A random 75 early fragments were searched again, about three times as hard and from another seed. In rev-vdW-DF2 that found a state over 0.1 eV lower (3% of a mean formation energy) in 6 of them, by at most 0.8 eV. The larger ones among them had had about 50 to 65 starts on PET-MAD, where later ones have 112."], "formation_energy_eV": {"reaction": "CH4(g) → C* + 2 H2(g)", "rev-vdW-DF2": 0.5, "r²SCAN+rVV10": 0.51, "optB88-vdW": 0.63, "RPBE": 0.89, "range": "0.39 eV, 62% of their mean size (0.13 eV without RPBE)", "signs": "agree"}, "in_rev-vdW-DF2": {"bonded": "C to 5 Ru", "bonds_to_the_slab_Å": {"C1–Ru(s)": [2.01, 2.01, 2.03, 2.04, 2.39]}, "bader_charge_e": -0.77, "work_function_eV": {"clean": 5.2, "with_it": 5.26}, "d_band_centre_of_the_bonded_atoms_when_clean_eV": -1.47, "largest_move_of_a_slab_atom_Å": 0.08, "wavenumbers_cm-1": "340 527 541", "poses_and_their_eV_above_it_on_the_structures_mesh": [["C to 5 Ru", 0.0], ["C to 3 Ru", 0.92]], "structure_Å": "C1 0.00 0.00 0.42; Ru(s) -0.24 0.00 -1.96; Ru(s) 1.35 1.38 -0.23; Ru(s) 1.35 -1.37 -0.23; Ru(s) -1.38 -1.41 0.04; Ru(s) -1.38 1.42 0.04"}, "run_times": ["a search for a fragment's poses with the learned potential PET-MAD (57 atoms): 100 s on 16 vCPUs (Intel Xeon).", "relaxations with a learned potential, and not DFT (57 atoms): 5 s on one shared H100.", "rev-vdW-DF2 relaxation of a slab, 3 runs (56 to 57 atoms): 27 to 86 s each on 16 vCPUs (AMD EPYC, Intel Xeon).", "rev-vdW-DF2 single point on a slab, with a search for lower electronic states, 3 runs (56 to 57 atoms): 19 to 249 s each on 16 vCPUs (AMD EPYC, Intel Xeon).", "r²SCAN+rVV10 single point on a slab, with a search for lower electronic states, 2 runs (56 to 57 atoms): 122 to 164 s each on 16 vCPUs (AMD EPYC, Intel Xeon).", "optB88-vdW single point on a slab, with a search for lower electronic states, 2 runs (56 to 57 atoms): 26 to 30 s each on 16 vCPUs (AMD EPYC).", "RPBE single point on a slab, with a search for lower electronic states, 2 runs (56 to 57 atoms): 19 to 22 s each on 16 vCPUs (AMD EPYC).", "rev-vdW-DF2 force constants of an adsorbate by finite differences in the DFT code (57 atoms): 69 s on 16 vCPUs (AMD EPYC)."]}